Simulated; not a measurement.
{"formula": "KLuW2O8", "space_group": "C2/c", "property": "sound speeds, the Debye temperature, and rough estimates of the thermal conductivity", "method": {"name": "Christoffel's equation for sound, starting from the crystal as relaxed in revPBE+D3", "program": "dft", "run_in": "revPBE+D3", "by_quantity": ["Debye temperature, longitudinal speed of sound, transverse speed of sound: revPBE+D3, from the elastic constants"], "in_general": "The elastic constants, from strained cells in the ground state's own method, give the speeds and the Debye temperature. Cahill's model gives the conductivity of a glass, and Slack's formula a rough one for the crystal, with no scattering calculated and the anharmonicity guessed from Poisson's ratio. In our test on 51 measured crystals, with r²SCAN's elastic constants, Slack's was typically off by a factor of 2.6, either way. The ground state's own program gives the stresses. Our own scripts fit the elastic constants to them, and apply the published formulas."}, "values": {"longitudinal_sound_speed_of_a_polycrystal_in_km/s": 4.31, "shear_sound_speed_of_a_polycrystal_in_km/s": 2.16, "Debye_mean_of_the_sound_speeds_in_km/s": 2.37, "highest_sound_speed_in_any_direction_in_km/s": 5.08, "lowest_sound_speed_in_any_direction_in_km/s": 1.15, "acoustic_impedance_of_a_polycrystal_in_MRayl": 32.4, "Debye_temperature_from_the_elastic_constants_in_K": 300, "least_lattice_thermal_conductivity_at_300_K_by_Cahill's_model_in_W/(m_K)": 0.8, "lattice_thermal_conductivity_at_300_K_by_Slack's_formula_in_W/(m_K)": 1.1}, "structure": {"cell": {"a": 10.712, "b": 10.276, "c": 7.552, "beta": 130.91}, "sites": [["K", "4e", 0, 0.1998, 0.25], ["Lu", "4e", 0, 0.7734, 0.25], ["W", "8f", 0.1973, 0.4991, 0.2356], ["O", "8f", 0.0216, 0.39, 0.9662], ["O", "8f", 0.1264, 0.085, 0.69], ["O", "8f", 0.1917, 0.4225, 0.4441], ["O", "8f", 0.2195, 0.1574, 0.1205]], "relaxed_in": "revPBE+D3", "starting_structure": "a measured one from the Crystallography Open Database"}, "notes_on_the_results": {"notes": ["Sound, from the elastic constants by the DFT code's revPBE+D3: in a polycrystal 4.31 km/s lengthwise and 2.16 in shear, from a bulk modulus of 93.1 GPa, a shear modulus of 35.0 GPa and a density of 7.50 g/cm³. Its acoustic impedance is 32.4 MRayl.", "The three waves' speeds in km/s are 4.00, 2.77 and 1.50 along a; 4.74, 2.93 and 1.15 along b; 4.43, 2.78 and 2.33 along c. Over all directions they range from 1.15 to 5.08.", "Debye temperature: 300 K, from a mean speed of 2.37 km/s, which is over the single crystal's directions and weights the slowest waves most.", "Cahill's model gives 0.80 W/(m K) at 300 K for the conductivity that its lattice would have as a glass, which is roughly the least that it could have.", "Slack's formula gives 1.1 W/(m K) at 300 K, for 24 atoms in the primitive cell and a Grüneisen parameter of 2.00, which is only guessed from Poisson's ratio, 0.33. No scattering of phonons was calculated."]}, "run_times": {"this_calculation": ["revPBE+D3 relaxation in a fixed cell for the elastic constants, 9 runs (24 atoms, 60 k-points): from 6 s (1 step) to 42 s (6 steps) on 16 vCPUs, summing to 3.2 min."]}}